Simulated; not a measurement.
{"formula": "ErIrGa", "space_group": "Pnma", "property": "relaxed structure and formation energy", "method": {"name": "r²SCAN", "program": "our DFT code", "known_error": "On compounds of trivalent lanthanides with 4f in the core in our tests, it missed measured volumes by 1.5% and five formation enthalpies by 0.1 eV per atom on average. Its competing phases and elements may have used one too. Put on one zero, their energies agreed within 0.13 meV per atom in nine of ten, but about one magnetic run in fifty ended in another state."}, "notes": ["A learned potential took the relaxation's first steps, and DFT finished it. No distortion of lower symmetry was looked for, except any that an order of spins or orbitals brings, so the crystal may be unstable against one.", "The values with spin–orbit coupling rest on a further run, with no atom moved. All the others leave it out. The coupling's change in the states at the Fermi level is from a coarse mesh of k-points, which in our tests left it up to 0.06 per eV per atom off.", "The hull is built from a list of measured and predicted phases of these elements, in the same method. Most of those were relaxed by a learned potential and then loosely by DFT, which in a few left the potential's cell as it was.", "The states at the Fermi level are averaged over about 0.1 eV.", "The formation energy is relative to hcp Er (taken without spin, though weak 5d moments would lower it by about 20 meV per atom), fcc Ir and α-Ga.", "Our list of phases has no other structure of this formula, so none was compared.", "Er is calculated as trivalent, with its 4f electrons held in the core, so their moment and levels are left out. Its PAW file is pslibrary's, regenerated with an added f projector that was set by agreement with VASP.", "Holding 4f in the core leaves false steps in formation energy from one lanthanide to the next. The energy above the hull mostly cancels these steps. A frozen 4f shell overstates the lanthanides' contraction. In our r²SCAN tests against measured cells, insulators' volumes were typically 2% too large with Pr or Nd and 1 to 2% too small with Dy to Tm, against 0.5% too large with Y, La or Lu.", "Its values with spin–orbit coupling are our DFT code's without it, plus the changes that VASP finds in r²SCAN, since our DFT code can't add it with our PAW files that hold 4f electrons in the core."], "values": {"formation_energy_eV_per_atom": -0.993, "energy_above_hull_meV_per_atom": 0, "band_gap_eV": 0.0, "states_at_fermi_level_per_eV_per_atom": 0.5, "unenhanced_sommerfeld_coefficient_mJ_per_K2_per_mol_of_atoms": 1.17, "density_g_per_cm3": 12.87, "volume_Å3_per_atom": 18.45, "magnetic_order_without_4f_moments": "none", "formation_energy_with_spin_orbit_eV_per_atom": -0.997, "band_gap_with_spin_orbit_eV": 0.0, "states_at_fermi_level_with_spin_orbit_per_eV_per_atom": 0.5, "dimensions_of_bonding": 3, "is_polar": false, "nearest_neighbours_Å": {"Ir–Ga": 2.58, "Er–Ir": 2.83}, "neighbours": {"Er": "5 Ir (1 at 2.83, 2 at 2.96 and 2 at 2.98 Å), 6 Ga at 3.06 to 3.18 Å and 4 Er (2 at 3.51 and 2 at 3.60 Å)", "Ir": "4 Ga (1 at 2.58, 2 at 2.60 and 1 at 2.62 Å) and 5 Er (1 at 2.83, 2 at 2.96 and 2 at 2.98 Å)", "Ga": "4 Ir (1 at 2.58, 2 at 2.60 and 1 at 2.62 Å), 6 Er at 3.06 to 3.18 Å and 2 Ga at 3.16 Å"}, "shortest_distances_of_other_pairs_Å": {"Ir–Ir": 3.97}, "lowest_mixture_of_other_formulas": [{"formula": "Er6Ir5Ga7", "space_group": "P6_3/mcm", "share_of_atoms": 0.75, "formation_energy_eV_per_atom": -0.966, "structure_is_by_analogy": true}, {"formula": "Er2Ir3Ga", "space_group": "R-3m", "share_of_atoms": 0.25, "formation_energy_eV_per_atom": -0.961, "structure_is_by_analogy": true}], "energy_above_that_mixture_meV_per_atom": -28}, "structure": {"cell": {"a": 6.736, "b": 4.269, "c": 7.701}, "sites": [["Er", "4c", 0.0244, 0.25, 0.1867], ["Ir", "4c", 0.2683, 0.25, 0.887], ["Ga", "4c", 0.1544, 0.25, 0.5673]], "relaxed_in": "r²SCAN", "before_relaxation": {"source": "a calculated one from the Materials Project", "space_group": "Pnma", "cell": {"a": 6.734, "b": 4.261, "c": 7.725}, "sites": [["Er", "4c", 0.0246, 0.25, 0.1859], ["Ir", "4c", 0.2666, 0.25, 0.8861], ["Ga", "4c", 0.1534, 0.25, 0.5666]]}}, "notes_on_the_results": {"notes": ["The relaxed crystal is itself among the listed phases, one from the Materials Project, and the Materials Project or the COD lists a sample in its space group.", "No lower state came from starting with parallel or opposed spins."]}, "run_times": {"relaxation_and_ground_state": ["The learned potential PET-OMat, first guess at the structure, which DFT may not use (12 atoms): 14 s on 4 vCPUs (Intel Xeon).", "Our DFT code, r²SCAN single point, 8 runs (12 atoms): from 14 s (144 k-points, light settings) to 35 s (144 k-points, spin-polarised, light settings) on 4 vCPUs (AMD EPYC), summing to 3.2 min.", "Our DFT code, r²SCAN single point, 4 runs: from 11 s (12 atoms, 420 k-points) to 36 s (24 atoms, 96 k-points, spin-polarised, light settings) on 16 vCPUs (AMD EPYC), summing to 81 s.", "Our DFT code, r²SCAN relaxation, 2 runs (12 atoms, 7 steps): 16 s (168 k-points) and 25 s (420 k-points) on 16 vCPUs (AMD EPYC).", "Our DFT code, r²SCAN single point with band energies (12 atoms, 224 k-points, bands at 198 k-points): 19 s on 16 vCPUs (AMD EPYC)."]}}